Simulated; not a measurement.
{"formula": "ZnPdF4", "space_group": "I-4", "property": "elastic stiffness", "method": {"name": "r²SCAN, from the stresses under strains of about 1% with the atoms relaxed, at 0 K", "program": "dft", "known_error": "In our tests of r²SCAN on semiconductors and insulators without moments, the bulk modulus was typically 6% from the measured one (167 crystals), and the shear modulus 4%, mostly too high (57)."}, "notes": ["The constants are the independent ones, in Voigt's notation, with x along a and y in the plane of a and b."], "caution": "The crystal's structure or ground state is in some doubt; see the notes after the results.", "values": {"bulk_modulus_GPa": null, "shear_modulus_GPa": null, "young_modulus_GPa": null, "poisson_ratio": null, "elastically_stable": false, "elastic_constants_GPa": {"C11": -17.6, "C12": 145, "C13": 21.6, "C33": 26.5, "C44": 5.7, "C66": 15.4, "C16": 20.9}, "density_g_per_cm3": 5.15}, "structure": {"cell": {"a": 6.971, "c": 3.291}, "sites": [["Zn", "2a", 0, 0, 0], ["Pd", "2c", 0, 0.5, 0.25], ["F", "8g", 0.0757, 0.2269, 0.2836]], "relaxed_in": "r²SCAN", "starting_structure": "a calculated one from the Alexandria database"}, "ground_state": {"method": "r²SCAN", "program": "dft", "energy_above_hull_meV_per_atom": 126, "magnetic_order": "none"}, "notes_on_the_results": {"notes": ["The crystal is mechanically unstable, and has no moduli: a strain in the proportions ε₁ = 1, ε₂ = −1, ε₆ = −0.4 lowers its energy.", "The remaining notes are on the crystal's structure and ground state.", "The crystal's relaxation moved far from the starting structure.", "In our tests on compounds of Rh, Ir, Pd, Pt or Au with oxygen or a halogen, so narrow a gap in r²SCAN was typically 45 to 65% narrower than HSE06's, which may itself be too wide."]}, "run_times": {"this_property": ["r²SCAN relaxation in a fixed cell for the elastic constants, 5 runs (6 atoms, 648 k-points): from 8 s (4 steps) to 25 s (5 steps) on 16 vCPUs (AMD EPYC), summing to 90 s.", "r²SCAN single point for the elastic constants (6 atoms, 648 k-points): 14 s on 4 vCPUs (AMD EPYC).", "Together these used 25 vCPU-minutes."]}}